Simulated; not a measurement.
{"reaction": "[MoO₃(OH)]⁻ + C₂H₆O₂ ⇌ [MoO₃(C₂H₅O₂)]⁻ + H₂O", "what": "Exchange of hydroxide, oxide or water for C₂H₆O₂, to give Mo(VI) with 1 × ethylene glycol, at a net charge of −1", "ligand": {"name": "ethylene glycol", "as_a_neutral_molecule": "C₂H₆O₂", "SMILES_without_its_movable_protons,_and_with_its_donors_numbered": "[O-:1]CC[O-:2]"}, "about": "An equilibrium in water at 25 °C and infinite dilution, of the sort that decides what wet etches, cleans and polishes dissolve and keep in solution. A complex here has one central atom, and is given in its lowest form found, with whatever number of bound waters that has. Ions and ligands are crossed to fill series, so many of these species would really precipitate, polymerise or react further, or form too slowly to be seen, and none of that is considered.", "series": ["Exchange of hydroxide, oxide or water for C₂H₆O₂, to give M(VI) with 1 × ethylene glycol, at a net charge of −1", "Exchange of hydroxide, oxide or water for L, with a charge of 0, to give Mo(VI) with 1 × L, at a net charge of −1", "Exchange of hydroxide, oxide or water for C₂H₆O₂, to give Mo(VI) with n × ethylene glycol, at a net charge of −1", "Exchange of hydroxide, oxide or water for C₂H₆O₂, to give Mo(VI) with 1 × ethylene glycol, at a net charge of q"], "method": {"solvent": "There are two models of the water, both inside a continuum. The fuller one gives each solute 12 explicit outer waters, beyond any that are bound to its centre. The other has no outer waters. The continuum has no hydrogen bonds, and hydrates small or highly charged ions too weakly, so without outer waters a reaction that neutralises charge is often too favourable by many powers of ten.", "structures": "The learned potential OrbMol-v2, with a cheap continuum and corrections from DFT, searched the number of bound waters, the donors, the protons' places, the shape and the conformation. The lowest forms were then relaxed in B3LYP-D4 by PySCF, in C-PCM water with SMD's radii, with def2-SVP on H to F, def2-TZVP on heavier atoms (less the main groups' f functions), and diffuse functions on N, chalcogens and halogens. They were ranked by their free energy in ωB97M-V, the main method, less 8 kJ/mol for each bound water, which is our estimate of its gain from outer waters. The lowest was given outer waters, as were any close second and any likely form with one or two more bound waters, which may last only among outer ones. The lowest of those was then taken, by that method and the potential's vibrations, or by DFT's own where those were in doubt. It's used in every method. The model with no outer waters uses the form from which that cluster was begun, which needn't be its own lowest. Except under its clusters, a species is described below as it is with no outer waters.", "outer_waters": "The learned potential searched about 250 arrangements of the outer waters on that form, and B3LYP-D4 relaxed the whole of the likeliest cluster in which the solute keeps its protons and ligands. Its vibrations are from one-sided differences of DFT's forces, less the potential's estimate of their anharmonic error. A solute X has the chemical potential of X(H₂O)₁₂, less that of (H₂O)₁₂ at a twelfth of the liquid's concentration. One minimum so stands for the liquid's many arrangements. Bound waters may come off as it relaxes, which leaves more than 12 outer ones, and those further ones are subtracted at water's own chemical potential. The solute's conformation isn't searched again among the waters, so it may keep an inner hydrogen bond that they would really open. A free ligand, or an ion with only water's ligands, usually has the mean of two or three independent searches. Any CCSD(T) value with outer waters is ωB97M-V's, plus what CCSD(T) changes in the reaction without them, in which each proton is for this counted as H₃O⁺ less H₂O. There is none if a species has another form among the waters.", "free_energies": "All methods share the terms for nuclear motion: a rigid rotor with B3LYP-D4's unscaled harmonic vibrations, from differences of its forces, with Grimme's free-rotor entropy for modes under about 100 cm⁻¹. Small imaginary wavenumbers, which waters' nearly free turns often give, count as real. The terms include the spin's multiplicity and the symmetry number, which for a complex and its clusters is that of its donors on the nearest ideal polyhedron, halved if it's chiral and its ligand isn't. A linear complex has the whole molecule's, if that is larger. Other forms, conformers and orbital degeneracy aren't counted. Solutes are at 1 mol/L, and water is the pure liquid.", "stand_ins": "So it searched again, with a closed-shell element standing in for the centre, for the forms and outer waters of [MoO₃(OH)]⁻, and for the forms and outer waters of [MoO₃(C₂H₅O₂)]⁻. DFT relaxed both results with the real element, and the second was taken if it was clearly lower or a new form.", "energies": "Final energies are single points by PySCF, in the def2-TZVPD basis with density fitting, in SMD's continuum of water at 25 °C, with SMD18's radii for Br and I and at least 2 Å for each metal. Elements past Kr have def2's scalar-relativistic core potentials, and there is no other relativity, no spin–orbit coupling and no counterpoise correction. The second continuum is C-PCM, with 1.2 times the van der Waals radii (1.32 Å for H, and at least 2.4 Å for metals) and no surface tensions. The values in a vacuum are on the same structures. There most ions with two or more negative charges don't bind their last electrons, which only the basis holds in. CCSD(T) is a composite estimate of its basis limit in a vacuum, with ωB97M-V's solvation energy added: Hartree–Fock in quadruple zeta, MP2's correlation extrapolated from triple and quadruple zeta (both by PySCF), and Psi4's DLPNO-CCSD(T) less its local MP2 in triple zeta, with its normal cut-offs, but for a tight one on pairs and looser ones on triples. The bases are jun-cc-pV(n+d)Z for H, B to F and Al to Cl, cc-pwCVnZ for the d block, and aug-cc-pwCVnZ less its highest diffuse shell for the heavier p block, with core potentials from Cu on. The d block's outer cores and the heavier p block's d shells are correlated, and other cores are frozen. On 14 small reactions of ours, the local approximation was 0.014 eV (0.6% of their mean size) from canonical CCSD(T) on average, and at most 0.04 eV (3%), and bound every complex a little too weakly. The local approximation can err more for a metal's oxo ions than for other species. On seven such reactions it was within 0.04 eV of canonical CCSD(T) for four, and off by 1.0, 2.2 and 2.3 powers of ten for the rest, the last being for HMnO₄'s pKa with no outer waters, which it puts at −2.0 against the canonical −4.3 (about 50% off).", "water": "With outer waters, a water molecule's chemical potential is the step from (H₂O)₁₂ to (H₂O)₁₃, by the means of about 16 searches of each. Without them, it's that of one molecule in the continuum, at 55.34 mol/L.", "properties": "Charges, spins and Wiberg's bond orders are of ωB97M-V's orbitals in SMD, in intrinsic atomic orbitals that are built on the free atoms' Hartree–Fock orbitals. The frontier levels are that calculation's too, where the lowest empty one is often a diffuse state, and the dipole is about the centre of mass.", "tests": "Of 464 species that were searched again with twice the starts, 13 came out over 14 kJ/mol lower with outer waters, which is 2.5 powers of ten in a constant, and 13 as much higher. The largest fall was 25 kJ/mol. Of 925 searches of outer waters on ions that had several, 1 ended over 25 kJ/mol above their middle one, or the lower of two. Such a stray is left out, but wouldn't be noticed in a complex with a ligand, which nearly always has only one. In 189 reactions with no outer waters, ωB97M-V/def2-QZVPPD was 2.9 kJ/mol from the main method on average (4.2% of their free energies' mean size). In 189 reactions with no outer waters, ωB97M-V by Psi4 was 0.9 kJ/mol from the main method on average (1.3% of their free energies' mean size).", "runs": "The runs below include those on rival forms, whose warnings needn't apply to the forms that are used."}, "results": [{"model": "with 12 outer waters", "equation": "[MoO₃(OH)]⁻ + C₂H₆O₂ ⇌ [MoO₃(C₂H₅O₂)]⁻ + H₂O", "known_error": "We found too few measured constants of this sort to check it. As a rough guide, this is the check of our binding constants. Against 553 binding constants that were measured, or follow from measured constants, ωB97M-V's values with 12 outer waters were 2.5 powers of ten off on average (50% of their mean size), with a mean error of +1.8.", "scatter": "Independent searches of one solute's outer waters scatter by about 6 kJ/mol, which here is a standard deviation of about 1.3 in the value.", "log₁₀ K of exchange": {"ωB97M-V": -0.7, "PBE0-D3(BJ)": -1.8, "r²SCAN-D4": -1.3}, "agreement": "The 3 methods agree in sign, and span 1.1. They share the structures and the model of the water, whose errors aren't in that spread."}, {"model": "with no outer waters", "equation": "[MoO₃(OH)]⁻ + C₂H₆O₂ ⇌ [MoO₃(C₂H₅O₂)]⁻ + H₂O", "known_error": "We found too few measured constants of this sort to check it. As a rough guide, this is the check of our binding constants. Against 553 binding constants that were measured, or follow from measured constants, ωB97M-V's values with no outer waters were 9.3 powers of ten off on average (185% of their mean size), with a mean error of +9.3.", "log₁₀ K of exchange": {"ωB97M-V": -1.8, "PBE0-D3(BJ)": -1.4, "r²SCAN-D4": -1.1, "LC-ωPBE-D3(BJ)": -1.6, "CCSD(T)": -1.4}, "agreement": "The 5 methods agree in sign, and span 0.7, or 39% of ωB97M-V's value. They share the structures and the model of the water, whose errors aren't in that spread.", "in_another_continuum": {"ωB97M-V in C-PCM": -1.3}}], "free_energy's_parts_kJ_per_mol": {"ωB97M-V energy in a vacuum": -38.0, "ωB97M-V SMD solvation": 27.8, "B3LYP-D4 nuclear motion, with spin and symmetry": 20.6, "total with no outer waters": 10.4, "ωB97M-V change to the model with outer waters": -6.2, "total with 12 outer waters": 4.2}, "species": [{"species": "[MoO₃(OH)]⁻", "spin": "singlet", "coordination_number": 4, "shape": "tetrahedral", "bonds_to_the_centre": [{"donor": "O", "B3LYP-D4_lengths_Å": [1.736, 1.738, 1.738], "ωB97M-V_bond_orders": [1.5, 1.48, 1.48]}, {"donor": "OH", "B3LYP-D4_lengths_Å": [1.916], "ωB97M-V_bond_orders": [0.71]}], "ωB97M-V_charges_e": {"Mo": 1.88, "O, on average": -0.81, "OH": -0.45}, "most_positive_proton": {"on": "O", "ωB97M-V_charge_e": 0.415, "B3LYP-D4_bond_length_Å": 0.972}, "ωB97M-V_levels_eV": {"highest filled": -10.364, "lowest empty": 0.836}, "ωB97M-V_dipole_D": 4.85, "ωB97M-V_SMD_solvation_energy_kJ_per_mol": -283.3, "CCSD_T1_diagnostic": 0.0261, "B3LYP-D4_zero_point_energy_kJ_per_mol": 55.8, "symmetry_number": 3, "searched": {"relaxations by the learned potential": 528, "constitutions ranked by DFT": 25, "forms that DFT began to relax": 13}, "its_clusters_with_outer_waters": [{"hydrogen_bonds_given_to_the_outer_waters": 1, "hydrogen_bonds_taken_from_them": 7, "ωB97M-V_charge_on_them_e": -0.24, "B3LYP-D4_bonds_to_the_centre_Å": {"O": [1.742, 1.743, 1.754], "OH": [1.863]}, "ωB97M-V_chemical_potential_less_that_with_no_outer_waters_kJ_per_mol": 3.2}, {"hydrogen_bonds_given_to_the_outer_waters": 1, "hydrogen_bonds_taken_from_them": 6, "ωB97M-V_charge_on_them_e": -0.2, "B3LYP-D4_bonds_to_the_centre_Å": {"O": [1.74, 1.747, 1.747], "OH": [1.873]}, "ωB97M-V_chemical_potential_less_that_with_no_outer_waters_kJ_per_mol": 5.3}, {"hydrogen_bonds_given_to_the_outer_waters": 1, "hydrogen_bonds_taken_from_them": 6, "ωB97M-V_charge_on_them_e": -0.19, "B3LYP-D4_bonds_to_the_centre_Å": {"O": [1.739, 1.747, 1.748], "OH": [1.872]}, "ωB97M-V_chemical_potential_less_that_with_no_outer_waters_kJ_per_mol": 5.3}]}, {"species": "C₂H₆O₂", "spin": "singlet", "the_ligands'_movable_protons_are_on": {"alcohol O": 2}, "most_positive_proton": {"on": "O", "ωB97M-V_charge_e": 0.4, "B3LYP-D4_bond_length_Å": 0.97}, "ωB97M-V_most_negative_donor's_charge_e": -0.66, "ωB97M-V_levels_eV": {"highest filled": -10.149, "lowest empty": 1.141}, "ωB97M-V_dipole_D": 3.26, "ωB97M-V_SMD_solvation_energy_kJ_per_mol": -40.4, "CCSD_T1_diagnostic": 0.0103, "B3LYP-D4_zero_point_energy_kJ_per_mol": 222.2, "symmetry_number": 1, "searched": {"relaxations by the learned potential": 132, "constitutions ranked by DFT": 1, "forms that DFT began to relax": 4}, "its_clusters_with_outer_waters": [{"hydrogen_bonds_given_to_the_outer_waters": 2, "hydrogen_bonds_taken_from_them": 3, "ωB97M-V_charge_on_them_e": -0.06, "ωB97M-V_chemical_potential_less_that_with_no_outer_waters_kJ_per_mol": 10.6}, {"hydrogen_bonds_given_to_the_outer_waters": 2, "hydrogen_bonds_taken_from_them": 3, "ωB97M-V_charge_on_them_e": -0.03, "ωB97M-V_chemical_potential_less_that_with_no_outer_waters_kJ_per_mol": 19.2}, {"hydrogen_bonds_given_to_the_outer_waters": 2, "hydrogen_bonds_taken_from_them": 3, "ωB97M-V_charge_on_them_e": -0.04, "ωB97M-V_chemical_potential_less_that_with_no_outer_waters_kJ_per_mol": 11.1}]}, {"species": "[MoO₃(C₂H₅O₂)]⁻", "spin": "singlet", "coordination_number": 4, "shape": "tetrahedral", "bonds_to_the_centre": [{"donor": "alcohol O of C₂H₅O₂", "B3LYP-D4_lengths_Å": [1.886], "ωB97M-V_bond_orders": [0.76]}, {"donor": "O", "B3LYP-D4_lengths_Å": [1.739, 1.74, 1.746], "ωB97M-V_bond_orders": [1.49, 1.48, 1.43]}], "ωB97M-V_charges_e": {"Mo": 1.86, "C₂H₅O₂": -0.43, "O, on average": -0.81}, "the_ligands'_movable_protons_are_on": {"alcohol O": 1}, "most_positive_proton": {"on": "O", "ωB97M-V_charge_e": 0.381, "B3LYP-D4_bond_length_Å": 0.977}, "ωB97M-V_levels_eV": {"highest filled": -10.064, "lowest empty": 0.926}, "ωB97M-V_dipole_D": 7.11, "ωB97M-V_SMD_solvation_energy_kJ_per_mol": -265.1, "CCSD_T1_diagnostic": 0.0228, "B3LYP-D4_zero_point_energy_kJ_per_mol": 220.1, "symmetry_number": 3, "searched": {"relaxations by the learned potential": 352, "constitutions ranked by DFT": 39, "forms that DFT began to relax": 18}, "other_forms": [{"form": "[MoO₂(C₂H₄O₂)(OH)]⁻", "spin": "singlet", "shape": "trigonal bipyramidal", "donors": {"alcohol O of C₂H₄O₂": 2, "O": 2, "OH": 1}, "free_energy_above_it_with_no_outer_waters_kJ_per_mol": {"ωB97M-V": 7.5, "PBE0-D3(BJ)": 10.3, "r²SCAN-D4": 2.0, "LC-ωPBE-D3(BJ)": 7.7}}], "B3LYP-D4_harmonic_wavenumbers_cm⁻¹": "43 72 124 174 213 233 282 304 312 353 523 534 554 847 860 872 895 932 1060 1087 1111 1226 1272 1374 1394 1406 1442 1449 3018 3027 3084 3102 3622", "B3LYP-D4_atoms_Å": "Mo 0.000 0.000 0.000; O -1.580 -0.577 -0.855; C -1.948 -1.317 -2.013; C -0.804 -2.114 -2.621; O -0.311 -3.142 -1.767; H -2.769 -1.995 -1.724; H -2.331 -0.615 -2.775; H 0.015 -1.427 -2.905; H -1.175 -2.595 -3.540; O 1.090 -1.362 0.087; O -0.407 0.556 1.597; O 0.768 1.282 -0.891; H 0.244 -2.729 -1.078", "forms_compared_with_outer_waters": {"about": "Each is from its own search, and as DFT left it. Their free energies are by ωB97M-V and the learned potential's vibrations, and are unsure by about 10 kJ/mol. ", "forms": [{"form": "[MoO₃(C₂H₅O₂)]⁻", "spin": "singlet", "shape": "trigonal bipyramidal", "donors": {"alcohol O of C₂H₅O₂": 1, "alcohol OH of C₂H₅O₂": 1, "O": 3}, "the_ligands'_movable_protons_are_on": {"alcohol O, bound to the centre": 1}, "free_energy_kJ_per_mol": 0}, {"form": "[MoO₂(C₂H₄O₂)(OH)(H₂O)]⁻", "spin": "singlet", "shape": "octahedral", "donors": {"alcohol O of C₂H₄O₂": 2, "O": 2, "OH": 1, "H₂O": 1}, "free_energy_kJ_per_mol": 11}]}, "its_clusters_with_outer_waters": [{"its_form_in_this_cluster": {"form": "[MoO₃(C₂H₅O₂)]⁻", "spin": "singlet", "shape": "trigonal bipyramidal", "donors": {"alcohol O of C₂H₅O₂": 1, "alcohol OH of C₂H₅O₂": 1, "O": 3}, "the_ligands'_movable_protons_are_on": {"alcohol O, bound to the centre": 1}}, "hydrogen_bonds_given_to_the_outer_waters": 1, "hydrogen_bonds_taken_from_them": 7, "ωB97M-V_charge_on_them_e": -0.3, "B3LYP-D4_bonds_to_the_centre_Å": {"alcohol O of C₂H₅O₂": [1.932], "alcohol OH of C₂H₅O₂": [2.558], "O": [1.734, 1.739, 1.758]}, "ωB97M-V_chemical_potential_less_that_with_no_outer_waters_kJ_per_mol": 2.9}], "the_first_cluster's_B3LYP-D4_atoms_Å": "Mo 0.000 0.000 0.000; O -0.507 -0.548 -1.782; C -1.285 -1.691 -2.138; C -0.780 -2.882 -1.352; O -0.737 -2.449 0.009; H -2.344 -1.493 -1.903; H -1.187 -1.864 -3.221; H 0.233 -3.165 -1.682; H -1.454 -3.746 -1.470; O 1.467 -0.706 0.613; O -1.239 0.063 1.246; O 0.398 1.652 -0.345; H -0.109 -3.030 0.528; O 2.904 -2.902 -0.200; H 2.669 -3.085 -1.123; H 2.437 -2.060 0.014; O -4.734 2.228 1.554; H -5.318 1.964 2.280; H -4.513 1.383 1.081; O 0.912 -4.036 1.368; H 0.995 -3.562 2.236; H 1.722 -3.813 0.855; O -3.895 -0.012 0.247; H -4.336 -0.838 0.556; H -2.976 -0.065 0.583; O 0.918 -2.627 3.689; H -0.002 -2.252 3.644; H 0.933 -3.167 4.493; O -2.721 -3.474 1.612; H -2.338 -4.380 1.677; H -2.131 -3.027 0.962; O -5.134 -2.359 1.081; H -4.322 -2.872 1.318; H -5.594 -2.214 1.921; O -1.203 -5.804 1.685; H -0.381 -5.297 1.498; H -1.320 -6.385 0.918; O -1.594 -1.617 3.389; H -2.054 -2.349 2.922; H -1.455 -0.954 2.672; O -2.054 2.467 2.443; H -1.708 1.641 2.043; H -3.003 2.462 2.189; O 1.915 -0.642 -3.207; H 1.051 -0.635 -2.738; H 2.396 -1.388 -2.817; O 2.749 1.768 -1.969; H 1.986 1.843 -1.361; H 2.562 0.931 -2.449"}], "run_times": ["a search by a learned potential (OrbMol-v2, with a cheap continuum), with single points by B3LYP-D4 in C-PCM water in PySCF, 3 runs (3 to 15 atoms): 18 to 77 s each on 8 vCPUs (AMD EPYC).", "relaxation of the likeliest forms by B3LYP-D4 in C-PCM water, in PySCF, 6 runs (3 to 10 atoms): 17 to 194 s each on 4 vCPUs (AMD EPYC).", "a search by a learned potential (OrbMol-v2, with a cheap continuum), with single points and forces by B3LYP-D4 in C-PCM water in PySCF, 2 runs (15 to 22 atoms): 166 to 534 s each on 8 vCPUs (AMD EPYC).", "a search by a learned potential (OrbMol-v2, with a cheap continuum and a closed-shell stand-in for the centre), with single points by B3LYP-D4 in C-PCM water in PySCF (15 atoms): 79 s on 8 vCPUs (AMD EPYC).", "a search by a learned potential (OrbMol-v2, with a cheap continuum and a closed-shell stand-in for the centre), with single points and forces by B3LYP-D4 in C-PCM water in PySCF, 2 runs (15 to 22 atoms): 181 to 699 s each on 8 vCPUs (AMD EPYC, Intel Xeon).", "vibrations by B3LYP-D4 in C-PCM water, in PySCF, 3 runs (3 to 10 atoms): 5 to 72 s each on 4 vCPUs (AMD EPYC).", "def2-TZVPD single points in PySCF, in four functionals in SMD water, and in ωB97M-V also in C-PCM and a vacuum, 9 runs (3 to 13 atoms): 11 to 360 s each on 4 vCPUs (AMD EPYC).", "a search for forms with more bound waters by a learned potential (OrbMol-v2, with a cheap continuum), with single points by B3LYP-D4 in C-PCM water in PySCF, 2 runs (12 to 19 atoms): 43 to 64 s each on 8 vCPUs (AMD EPYC, Intel Xeon).", "a search of outer waters by a learned potential (OrbMol-v2, with a cheap continuum), 8 runs (42 to 49 atoms): 451 to 1,057 s each on 32 vCPUs (AMD EPYC, Intel Xeon).", "relaxation with outer waters by B3LYP-D4 in C-PCM water, in PySCF, 13 runs (42 to 49 atoms): 384 to 1,674 s each on 16 vCPUs (AMD EPYC, Intel Xeon).", "a search of outer waters by a learned potential (OrbMol-v2, with a cheap continuum), with a closed-shell stand-in for the centre, 5 runs (42 to 49 atoms): 408 to 1,466 s each on 32 vCPUs (AMD EPYC, Intel Xeon).", "vibrations with outer waters by B3LYP-D4 in C-PCM water, in PySCF, 8 runs (42 to 49 atoms): 1,143 to 1,817 s each on 32 vCPUs (AMD EPYC, Intel Xeon).", "def2-TZVPD single points in PySCF, in three functionals in SMD water, 8 runs (42 to 49 atoms): 429 to 1,338 s each on 16 vCPUs (AMD EPYC, Intel Xeon).", "relaxation of the likeliest forms by B3LYP-D4 in C-PCM water, in PySCF, 2 runs (19 to 22 atoms): 352 to 376 s each on 8 vCPUs (AMD EPYC, Intel Xeon).", "vibrations by B3LYP-D4 in C-PCM water, in PySCF, 2 runs (13 atoms): 126 to 146 s each on 16 vCPUs (AMD EPYC)."]}